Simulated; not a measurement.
{"material": "amorphous SiO₂/largely crystalline HfO₂ with an oxide layer of 50% Ba and 50% Y, at 3.6×10¹⁴ cations/cm²", "family": "thinner and thicker dipole layers between amorphous silica and largely crystalline hafnia", "design": {"dopant": "Y", "codopant": "Ba", "share": 50, "cations": 4}, "added_cations_1e14_per_cm2": {"Ba": 1.81, "Y": 1.81}, "method": "Learned potentials made this structure. NEP89 quenched the two films, and PET-MAD relaxed them, and then, with every mass set to 25 u, melted the middle of the stack at 5000 K, held it at 3200 K for 4.5 ps, cooled it to 1400 K in 9 ps and then to 100 K, and relaxed it. r²SCAN at 500 eV (PAW, Γ point, dipole correction) then relaxed it for up to 12 steps, towards 0.12 eV/Å. Atoms tagged 0 stayed where the potentials put them, and those tagged 2 moved as one body. The undoped stacks' and crystalline oxides' values were calculated beforehand in the DFT code, with the same PAW files. A threshold shift is the vacuum step of a blank, which is the same stack with a layer of HfO₂, less this stack's. The blank's layer has as many cations as this one. What HSE06 adds to the blank is taken from a blank with eight. No cell was tested for whether bonds still join the silica to the hafnia.", "check_against_measurements": "At this dose the method failed its check. With La, Al and Y, mean shifts from the blank were 0.165 V off, where predicting no shift gives 0.166, though the three came out in the measured order. From the stack with no layer, which wasn't the check's zero, they were 0.05 V off. The measured values were interpolated or scaled from other doses, and the other elements and quantities are unchecked at this one. No measured shift was compared for Ba. Measured with Y alone, in other stacks: −0.14 V for 0.1 nm of its oxide, and −0.22 V for 0.7 nm (Zheng et al., IEEE Transactions on Electron Devices, 2022).", "limits": "There is no silicon channel, gate metal or fixed charge, and the layer was put at the interface by hand. The potentials have no explicit long-range electrostatics. PET-MAD's energies favour large dipoles more than r²SCAN's do, so it probably exaggerates differences between layers. The slab's free faces can set its gap. The melt's height is fixed by an assumed volume for each oxide, which the added thickness mostly repeats.", "note": "This is one small glass. Its step scatters from glass to glass by 0.6 to 1.2 V, depending on the layer, so only the mean of many is a prediction. A state's shares are as the DFT code divides it among the atoms, and another division would give other shares.", "zero_of_the_shifts": "The blank only adds HfO₂ to HfO₂, which should shift nothing, yet its vacuum step lies 0.21 ± 0.05 V from that of the stack with no layer, for an unknown cause. So the zero of these shifts is unsure by about that much, and those from the blank were mostly more negative than the measured ones.", "threshold_shift_of_all_cells_V": {"mean": -0.535, "standard_error": 0.074, "cells": 128, "mean_from_the_stack_with_no_layer": -0.322}, "r2SCAN": {"vacuum_step_hafnia_less_silica_eV": -1.727, "slab_gap_eV": 3.958, "highest_filled_state_shares": {"O": 0.95, "Si": 0.03, "Hf": 0.0, "Ba": 0.0, "Y": 0.01}, "lowest_empty_state_shares": {"O": 0.39, "Si": 0.0, "Hf": 0.61, "Ba": 0.0, "Y": 0.0}, "threshold_shift_V": 0.555, "largest_force_left_eV_per_angstrom": 0.119, "dopants": {"Ba": {"effective_coordination_number": 4.54, "oxygen_bond_angstrom": 2.664, "share_of_its_oxygens_on_Si": 0.67, "share_of_its_oxygens_on_Hf": 0.44}, "Y": {"effective_coordination_number": 5.3, "oxygen_bond_angstrom": 2.254, "share_of_its_oxygens_on_Si": 0.6, "share_of_its_oxygens_on_Hf": 0.6}}, "Si_O_Si_bridges": 43, "oxygens_on_one_Si": 10, "O_O_bonds": 0}, "structure_from_the_learned_potentials": {"cell_angstrom": [10.5, 10.5, 28.0], "elements": "O Si O Si O O O Si O O Si Si O O Si Si O Si O Si O O O O O O Si O O Si Si O Si O O O O O O O O O Si O Si Si Si Si O O O O O O O O Si Si O O O O Si Si O O Si O O O O Si O O Hf O Hf O O O O O O O Hf Hf O Hf O O O O O O O O O O O Hf O Hf O O O Hf Hf O Hf O Hf O O O O Hf O O O O O Hf Hf Hf O Hf O Hf O O O O O Hf Hf O Hf Hf Hf O Hf O Hf O O Ba O Y O Y Ba O O", "tags": "100110101110011100010110001110011100100000011001011110001000101100111110121121111111111222122111222222212111222122212121222111112221211222211122111111111", "positions_angstrom": [[2.587, 7.901, 13.056], [8.084, 5.656, 6.595], [2.458, 1.23, 7.792], [3.058, 7.917, 14.639], [4.13, 6.275, 9.962], [4.621, 7.228, 5.5], [2.319, 2.974, 9.895], [8.967, 0.831, 7.18], [6.07, 7.782, 10.349], [6.306, 5.004, 10.045], [1.707, 3.939, 13.478], [7.81, 8.662, 6.797], [7.625, 8.585, 8.43], [8.808, 6.426, 10.896], [3.914, 4.911, 14.963], [6.548, 9.079, 9.533], [8.011, 5.58, 8.224], [2.859, 3.557, 5.762], [8.404, 7.239, 6.268], [8.946, 7.099, 12.355], [5.014, 1.647, 7.238], [1.649, 7.075, 10.764], [1.06, 0.826, 10.5], [6.356, 9.006, 6.165], [0.539, 3.223, 7.96], [4.599, 8.04, 7.964], [7.124, 3.648, 10.372], [1.316, 2.781, 12.395], [5.713, 6.006, 12.352], [5.016, 5.669, 5.914], [3.93, 6.607, 8.39], [7.153, 10.08, 10.687], [1.232, 7.38, 9.228], [3.305, 4.013, 13.754], [9.648, 1.973, 6.231], [4.716, 5.544, 7.492], [5.343, 4.18, 15.175], [10.43, 6.488, 8.948], [6.643, 5.344, 5.83], [5.637, 10.237, 8.754], [2.336, 6.854, 8.148], [2.965, 3.714, 7.374], [6.07, 1.26, 8.385], [8.714, 4.047, 9.972], [5.56, 6.256, 10.789], [10.417, 3.417, 6.441], [4.815, 8.59, 6.434], [8.413, 9.877, 11.732], [9.85, 0.458, 8.474], [9.703, 9.624, 10.792], [8.098, 8.45, 12.444], [1.089, 3.628, 14.954], [1.347, 5.44, 12.912], [3.967, 4.629, 5.168], [7.546, 1.38, 7.738], [0.984, 8.976, 9.04], [1.476, 6.972, 12.343], [3.644, 0.997, 6.65], [3.87, 9.921, 6.219], [9.304, 4.615, 6.211], [7.048, 3.315, 11.96], [1.226, 3.705, 5.459], [9.06, 5.624, 9.48], [2.083, 1.926, 11.152], [8.76, 9.914, 6.392], [3.258, 1.998, 5.403], [0.181, 10.254, 9.67], [8.292, 3.58, 15.154], [6.296, 2.358, 9.636], [3.417, 1.317, 11.698], [8.393, 0.563, 12.764], [2.073, 2.758, 8.326], [3.818, 6.471, 14.689], [3.229, 9.067, 21.011], [8.474, 3.889, 17.093], [8.61, 6.173, 13.631], [1.476, 7.953, 21.296], [1.501, 7.651, 19.195], [1.486, 2.514, 19.067], [3.192, 2.446, 17.138], [0.45, 0.12, 16.89], [8.524, 5.188, 18.882], [4.991, 2.166, 19.067], [4.8, 5.01, 18.79], [3.08, 1.195, 18.745], [3.192, 6.287, 18.748], [1.449, 10.421, 19.142], [10.227, 0.04, 22.399], [8.476, 4.137, 22.825], [4.974, 4.137, 22.832], [10.211, 7.985, 17.41], [8.478, 1.331, 22.774], [1.479, 9.391, 22.823], [8.722, 8.916, 15.53], [6.691, 4.927, 17.2], [1.467, 5.168, 18.424], [10.226, 9.067, 21.01], [8.475, 9.389, 22.825], [4.976, 6.58, 22.775], [3.228, 5.287, 22.401], [10.224, 1.29, 20.814], [3.229, 0.036, 22.402], [1.474, 6.581, 22.768], [8.654, 0.004, 18.558], [1.472, 1.333, 22.771], [10.345, 1.155, 18.594], [10.165, 6.349, 18.636], [10.224, 2.673, 17.15], [6.727, 0.038, 22.401], [3.229, 3.817, 21.01], [8.475, 2.702, 21.299], [8.352, 7.685, 19.126], [6.723, 3.818, 21.012], [3.228, 1.29, 20.819], [4.977, 9.388, 22.828], [1.522, 3.662, 17.036], [6.721, 6.541, 20.819], [1.61, 8.162, 15.411], [6.724, 9.069, 21.009], [9.905, 5.451, 16.724], [10.226, 6.539, 20.815], [8.475, 7.953, 21.299], [6.725, 5.286, 22.403], [1.561, 9.043, 17.559], [3.495, 10.079, 17.67], [8.185, 8.91, 17.394], [6.344, 10.077, 17.605], [4.893, 8.7, 17.098], [1.479, 4.139, 22.825], [3.228, 6.54, 20.817], [4.98, 1.331, 22.777], [4.214, 8.93, 15.173], [8.478, 6.578, 22.769], [5.092, 3.628, 17.308], [6.71, 6.268, 18.707], [10.228, 3.815, 21.01], [4.976, 7.95, 21.3], [1.478, 2.701, 21.298], [10.228, 5.287, 22.398], [6.75, 2.41, 17.138], [6.931, 1.211, 18.7], [8.512, 2.466, 19.127], [4.976, 2.7, 21.302], [6.725, 1.292, 20.817], [10.498, 7.562, 12.774], [9.793, 1.36, 14.684], [3.29, 4.792, 16.487], [7.002, 4.678, 13.68], [3.194, 7.552, 17.263], [10.02, 7.236, 15.231], [5.657, 1.124, 12.42], [6.643, 7.555, 17.087], [4.981, 7.651, 19.126]]}, "structure_after_r2SCAN": {"cell_angstrom": [10.5, 10.5, 28.0], "elements": "O Si O Si O O O Si O O Si Si O O Si Si O Si O Si O O O O O O Si O O Si Si O Si O O O O O O O O O Si O Si Si Si Si O O O O O O O O Si Si O O O O Si Si O O Si O O O O Si O O Hf O Hf O O O O O O O Hf Hf O Hf O O O O O O O O O O O Hf O Hf O O O Hf Hf O Hf O Hf O O O O Hf O O O O O Hf Hf Hf O Hf O Hf O O O O O Hf Hf O Hf Hf Hf O Hf O Hf O O Ba O Y O Y Ba O O", "tags": "100110101110011100010110001110011100100000011001011110001000101100111110121121111111111222122111222222212111222122212121222111112221211222211122111111111", "positions_angstrom": [[2.691, 7.886, 12.858], [8.084, 5.656, 6.595], [2.458, 1.23, 7.792], [3.196, 7.864, 14.42], [4.138, 6.252, 9.955], [4.621, 7.228, 5.5], [2.386, 2.953, 9.88], [8.967, 0.831, 7.18], [6.075, 7.757, 10.313], [6.309, 4.976, 10.003], [1.7, 3.969, 13.323], [7.81, 8.662, 6.797], [7.625, 8.585, 8.43], [8.783, 6.448, 10.842], [3.956, 4.85, 14.736], [6.533, 9.07, 9.522], [8.011, 5.58, 8.224], [2.859, 3.557, 5.762], [8.404, 7.239, 6.268], [8.967, 7.132, 12.282], [5.014, 1.647, 7.238], [1.679, 6.995, 10.686], [1.054, 0.823, 10.466], [6.356, 9.006, 6.165], [0.539, 3.223, 7.96], [4.599, 8.04, 7.964], [7.14, 3.632, 10.334], [1.226, 2.859, 12.237], [5.775, 5.978, 12.311], [5.016, 5.669, 5.914], [3.93, 6.607, 8.39], [7.108, 10.078, 10.68], [1.226, 7.38, 9.191], [3.307, 4.038, 13.49], [9.648, 1.973, 6.231], [4.716, 5.544, 7.492], [5.342, 4.033, 14.936], [10.43, 6.488, 8.948], [6.643, 5.344, 5.83], [5.637, 10.237, 8.754], [2.336, 6.854, 8.148], [2.965, 3.714, 7.374], [6.07, 1.26, 8.385], [8.735, 4.044, 9.952], [5.582, 6.233, 10.753], [10.417, 3.417, 6.441], [4.815, 8.59, 6.434], [8.364, 9.871, 11.71], [9.85, 0.458, 8.474], [9.67, 9.646, 10.782], [8.068, 8.438, 12.409], [1.158, 3.557, 14.784], [1.283, 5.523, 12.949], [3.967, 4.629, 5.168], [7.546, 1.38, 7.738], [0.984, 8.976, 9.04], [1.492, 7.002, 12.246], [3.644, 0.997, 6.65], [3.87, 9.921, 6.219], [9.304, 4.615, 6.211], [7.078, 3.289, 11.914], [1.226, 3.705, 5.459], [9.068, 5.621, 9.46], [2.07, 1.92, 11.118], [8.76, 9.914, 6.392], [3.258, 1.998, 5.403], [0.166, 10.247, 9.661], [8.428, 3.471, 14.925], [6.291, 2.348, 9.629], [3.327, 1.289, 11.801], [8.334, 0.558, 12.738], [2.073, 2.758, 8.326], [3.947, 6.418, 14.491], [3.335, 8.91, 20.699], [8.585, 3.709, 16.862], [8.721, 6.134, 13.521], [1.582, 7.795, 20.985], [1.639, 7.522, 18.897], [1.574, 2.374, 18.77], [3.283, 2.364, 16.855], [0.547, -0.045, 16.604], [8.625, 5.056, 18.576], [5.095, 2.024, 18.767], [4.93, 4.883, 18.497], [3.187, 1.077, 18.429], [3.314, 6.153, 18.432], [1.564, 10.291, 18.852], [10.333, -0.118, 22.087], [8.582, 3.98, 22.514], [5.081, 3.979, 22.521], [10.342, 7.81, 17.149], [8.584, 1.174, 22.462], [1.585, 9.234, 22.511], [8.891, 8.701, 15.252], [6.807, 4.785, 16.882], [1.591, 5.025, 18.284], [10.332, 8.91, 20.698], [8.582, 9.232, 22.513], [5.082, 6.422, 22.464], [3.334, 5.13, 22.09], [10.33, 1.132, 20.503], [3.335, -0.121, 22.09], [1.58, 6.424, 22.456], [8.756, -0.134, 18.24], [1.579, 1.175, 22.46], [10.449, 0.986, 18.292], [10.293, 6.198, 18.375], [10.319, 2.49, 16.869], [6.833, -0.12, 22.09], [3.335, 3.66, 20.699], [8.581, 2.544, 20.988], [8.46, 7.544, 18.826], [6.829, 3.661, 20.7], [3.334, 1.133, 20.508], [5.083, 9.231, 22.517], [1.565, 3.584, 16.836], [6.827, 6.384, 20.508], [1.747, 8.085, 15.185], [6.83, 8.911, 20.698], [10.167, 5.21, 16.517], [10.332, 6.382, 20.503], [8.581, 7.795, 20.987], [6.831, 5.129, 22.092], [1.688, 8.914, 17.285], [3.621, 9.959, 17.388], [8.315, 8.757, 17.082], [6.477, 9.946, 17.275], [5.027, 8.584, 16.812], [1.586, 3.982, 22.513], [3.334, 6.383, 20.506], [5.086, 1.174, 22.466], [4.353, 8.888, 14.902], [8.584, 6.421, 22.457], [5.19, 3.489, 17.028], [6.817, 6.129, 18.393], [10.334, 3.658, 20.698], [5.083, 7.793, 20.988], [1.584, 2.544, 20.986], [10.334, 5.13, 22.086], [6.835, 2.262, 16.837], [7.032, 1.056, 18.39], [8.598, 2.326, 18.815], [5.082, 2.543, 20.99], [6.831, 1.135, 20.506], [10.528, 7.646, 12.639], [10.029, 1.298, 14.39], [3.32, 4.743, 16.262], [7.097, 4.653, 13.588], [3.328, 7.438, 16.967], [10.22, 7.031, 15.018], [5.641, 1.153, 12.462], [6.758, 7.412, 16.776], [5.1, 7.527, 18.82]]}, "run_times": ["melt and quench of 2 cells with the learned potential PET-MAD, 64 runs (153 atoms): 1,870 to 5,090 s each on 4 vCPUs (AMD EPYC, Intel Xeon).", "r²SCAN relaxation, 128 runs (153 atoms): 103 to 1,250 s each on 16 vCPUs (AMD EPYC, Intel Xeon).", "HSE06 single point, 4 runs (153 atoms): 381 to 768 s each on 16 vCPUs (AMD EPYC, Intel Xeon)."]}